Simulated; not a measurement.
{"formula": "V4WMn3", "space_group": "P4/mmm", "property": "orbital make-up of the electronic states", "method": {"name": "r²SCAN, with Löwdin's projections of the states", "program": "our DFT code", "known_error": "In our tests on 61 crystals, our DFT code and VASP agreed within 0.05 eV on a centre and 1 point on a share nine times in ten, but another choice of orbitals often changes a share by 10 to 60% of itself, and typically moves a centre by 0.1 eV, or by 0.3 for an early metal's d and 0.7 for a metal's p."}, "notes": ["Our DFT code projects the states on free atoms' orbitals, made orthogonal by Löwdin's method, and our own script averages over energy, so counts and shares are approximate.", "A shell's centre is the mean energy of the middle 80% of its filled states, over all its element's atoms, and its marks are the means around their 10% and 90% points. Its count includes its share of the bonds, so a formally empty shell has one too.", "Energies are from the Fermi level, and states are counted down to −12 eV, or −17 for V 3d and W 5d. A shell may have gaps between its marks, so its centre is a mean and needn't be a level. Weight in a distant band can pull a mark far out, and the centre too.", "Densities of states are of both spins, and are converged to about 5%, except beside narrow peaks and in dips. Those at the Fermi level are averaged over about 0.1 eV, so beside a steep edge they take in its tail.", "The rest of the states lies in shells that aren't named, such as most elements' outer s, or in no orbital, as between the atoms. Most metals' empty p shells aren't projected on, so their neighbours' counts and shares take in part of that weight.", "These states are calculated without spin–orbit coupling, which would split W 5d.", "The remaining notes are on the crystal's structure and ground state.", "r²SCAN can give a metal moments that are too large, or that the real one lacks, and can choose the wrong order.", "r²SCAN's large moments on V made several metals' volumes over 5% too large in our tests."], "structure": {"cell": {"a": 3.01, "c": 11.98}, "sites": [["V", "2g", 0, 0, 0.1286], ["V", "2g", 0, 0, 0.3761], ["W", "1c", 0.5, 0.5, 0], ["Mn", "1d", 0.5, 0.5, 0.5], ["Mn", "2h", 0.5, 0.5, 0.2552]], "relaxed_in": "r²SCAN", "starting_structure": "a calculated one from the Alexandria database"}, "values": {"filled_shells": {"V 3d": {"electrons_per_atom": 3.9, "centre_eV": -1.86, "lower_mark_eV": -3.7, "upper_mark_eV": -0.5}, "W 5d": {"electrons_per_atom": 5.1, "centre_eV": -2.45, "lower_mark_eV": -4.3, "upper_mark_eV": -0.8}, "Mn 3d": {"electrons_per_atom": 5.8, "centre_eV": -2.42, "lower_mark_eV": -3.7, "upper_mark_eV": -1.0}}, "states_at_the_fermi_level_per_eV_per_atom": 0.42, "mean_states_per_eV_per_atom_in_ranges_from_the_fermi_level": {"−1.5 to 0 eV": 1.11, "−0.3 to 0 eV": 0.49, "0 to 0.3 eV": 0.37, "0 to 1.5 eV": 0.78}, "shares_at_the_fermi_level_percent": {"V 3d": 45, "Mn 3d": 25, "W 5d": 7, "the rest": 24}, "states_at_the_fermi_level_per_eV_per_atom_of_its_element": {"V 3d": 0.38, "W 5d": 0.24, "Mn 3d": 0.28}}, "ground_state": {"method": "r²SCAN", "program": "our DFT code", "energy_above_hull_meV_per_atom": 23, "magnetic_order": "antiferromagnetic"}, "notes_on_the_results": {"notes": ["Within 1.5 eV of the Fermi level the density of states, per eV and atom and averaged over about 0.1 eV, is highest (1.51) at −0.95 eV. Within 1.5 eV of the Fermi level it is lowest (0.32) at +0.35 eV."]}, "run_times": {"this_property": ["Our DFT code, r²SCAN single point with density of states (16 atoms, 432 k-points, 1,452-point k-mesh for the density of states, spin-polarised): 84 s on 16 vCPUs (Intel Xeon)."]}}